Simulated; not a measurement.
{"material": "amorphous Si₆₉Sr₃₁ oxynitride with 60% N", "family": "silicate glasses and oxynitrides", "design": {"base": "Si", "second": "Sr", "second_percent": 31, "third": null, "third_percent": 0, "fourth": null, "fourth_percent": 0, "nitrogen": 60}, "nominal_atomic_percent": {"N": 33.91, "O": 22.61, "Si": 30.0, "Sr": 13.48}, "method": "One cell of this glass, which learned potentials quenched from the melt and DFT then relaxed. One cell's values scatter about the glass's. Springs kept the hot anions from pairing. So fast a quench leaves more disorder than a real glass has, and the composition may really crystallise or unmix. VASP then calculated the cells in r²SCAN+rVV10 at one k-point, without spin. A cell counts as relaxed if no force is over 0.15 eV/Å. A learned potential proposes how the ions follow a strain or a field, and directions in which it slides are pinned. That can leave one cell's modulus a fifth too high. The moduli are Voigt's averages, an upper bound. Neighbours are counted within 1.32 times the cation's usual distance to its three nearest anions, and their means are over the cations. The mean bond length averages each kind of bond's median. The formation energy is from the elements' crystals and molecules, whose runs had their own cutoff and k-meshes, with no correction. The electrons' responses are plain r²SCAN's. The spectrum is of independent electrons on a finer mesh, with the empty bands raised by HSE06's shift. Tauc's line is fitted where α is 30,000 to 200,000 per cm, and no gap is given where it ends well below the cells' lowest transitions. The index is at 633 nm, from ε∞ in a finite field, with that spectrum's dispersion.", "check_against_measurements": {"summary": "Against measurements on dense films and bulk glasses of oxides and oxynitrides, this method's mean error, and its root-mean-square error in a change, were: density 1% low and 5% (45 cases); Young's modulus 18% low and 21% (29 cases); index 1% high and 3% (34 cases); dielectric constant κ 3% low and 37% (76 cases); Tauc gap 13% low and 23% (31 cases, and 1 with no value). Over amorphous materials of all sorts, they were 1% high and 2% for 50 bond lengths, and 1% high and 13% for 53 coordination numbers. No formation energy or thermal conductivity was compared.", "properties": {"density": {"bar": "met", "least_change_taken_as_resolved": "12%"}, "Young's modulus": {"bar": "missed, with an error in a change of 21% (23% among films), against a bar of 11% and 64% for predicting no change", "least_change_taken_as_resolved": "26%"}, "refractive index": {"bar": "missed, with an error in a change of 4.1% among films, against a bar of 3.5% and 19% for predicting no change", "least_change_taken_as_resolved": "7%"}, "dielectric constant κ": {"bar": "missed, with an error in a change of 37% (45% among films), against a bar of 15% and 90% for predicting no change", "least_change_taken_as_resolved": "45%"}, "Tauc gap": {"bar": "missed, with an error in a change of 23%, against a bar of 9% and 39% for predicting no change", "least_change_taken_as_resolved": "26%"}, "mean bond length": {"bar": "missed, with an error in a change of 2.7% among films, against a bar of 2% and 22% for predicting no change", "least_change_taken_as_resolved": "4%"}, "mean coordination number": {"bar": "missed, with an error in a change of 13% (15% among films), against a bar of 10% and 69% for predicting no change", "least_change_taken_as_resolved": "17%"}}}, "atoms_in_the_cell": {"N": 34, "O": 23, "Si": 30, "Sr": 14}, "density_g_per_cm3": 3.593, "youngs_modulus_gpa": 136.296, "mean_coordination": 4.955, "mean_bond_length_angstrom": 2.162, "formation_energy_ev_per_atom": -2.011, "static_dielectric_constant": 10.084, "refractive_index": 1.879, "tauc_gap_ev": 4.617, "bulk_modulus_gpa": 82.553, "shear_modulus_gpa": 55.638, "electronic_dielectric_constant": 3.434, "hse06_gap_between_levels_at_gamma_ev": 3.683, "failures": [], "structure_from_the_learned_potential": {"cubic_cell_side_angstrom": 11.048, "positions_angstrom": {"N": [[2.266, 7.5, 3.134], [5.439, 7.852, 4.736], [7.709, 2.52, 2.404], [9.535, 6.62, 1.361], [9.733, 5.113, 9.958], [1.84, 10.181, 9.739], [9.998, 1.307, 5.567], [1.014, 3.496, 7.455], [0.407, 5.476, 3.146], [6.572, 2.018, 10.874], [8.628, 9.592, 9.587], [4.407, 2.665, 9.265], [2.26, 3.359, 2.452], [1.966, 5.142, 5.362], [4.348, 0.228, 10.453], [5.934, 9.113, 10.502], [3.285, 8.954, 0.755], [10.141, 4.136, 5.541], [7.342, 4.805, 0.528], [0.564, 9.369, 1.343], [1.37, 2.372, 4.998], [4.166, 9.379, 8.3], [5.783, 5.172, 9.164], [1.305, 6.849, 0.588], [2.186, 0.781, 1.0], [10.547, 2.603, 3.041], [6.395, 11.023, 8.394], [7.638, 6.958, 10.27], [0.163, 4.356, 0.979], [1.725, 7.893, 7.97], [9.2, 2.636, 0.391], [0.154, 9.764, 6.484], [9.531, 0.272, 1.853], [0.552, 11.015, 3.701]], "O": [[5.591, 8.833, 2.083], [0.734, 7.493, 5.319], [7.62, 2.915, 5.779], [7.193, 8.738, 7.315], [10.185, 7.374, 7.432], [4.72, 5.583, 5.794], [3.355, 0.556, 5.873], [3.31, 4.94, 10.322], [11.02, 0.947, 8.058], [0.161, 2.801, 9.784], [3.477, 4.764, 7.749], [5.193, 6.759, 0.452], [8.156, 8.905, 1.016], [8.762, 10.778, 7.132], [3.847, 3.12, 5.613], [7.308, 6.118, 5.67], [4.364, 2.401, 1.168], [6.837, 10.047, 3.983], [9.789, 8.908, 3.146], [3.648, 1.414, 3.479], [9.311, 2.868, 7.763], [7.659, 7.583, 3.182], [5.95, 5.216, 3.532]], "Si": [[1.414, 6.443, 4.198], [7.517, 3.049, 0.739], [0.442, 8.136, 6.855], [7.768, 10.01, 8.198], [4.278, 4.339, 9.199], [2.856, 10.593, 0.088], [7.608, 8.655, 10.513], [0.161, 5.996, 1.472], [10.717, 10.251, 2.497], [4.905, 8.394, 0.669], [9.21, 2.788, 6.003], [6.305, 8.586, 3.529], [0.772, 3.856, 5.805], [10.895, 2.602, 8.186], [10.329, 0.089, 6.767], [3.437, 4.665, 6.11], [6.309, 5.853, 10.598], [5.91, 6.209, 4.805], [4.896, 1.893, 10.708], [8.681, 5.838, 0.019], [2.947, 1.932, 1.944], [0.098, 1.459, 4.258], [0.671, 3.775, 2.522], [2.571, 9.124, 8.681], [2.97, 1.839, 4.939], [8.874, 8.009, 2.153], [5.236, 10.266, 9.367], [10.286, 3.743, 10.791], [1.811, 8.196, 1.56], [9.312, 1.928, 2.036]], "Sr": [[2.683, 1.276, 8.181], [5.489, 10.22, 6.085], [2.166, 9.591, 4.663], [1.402, 5.492, 9.122], [5.37, 7.157, 7.64], [5.869, 2.885, 3.986], [10.901, 0.472, 10.78], [10.844, 8.306, 10.052], [6.87, 2.413, 8.398], [8.792, 8.613, 5.467], [6.975, 0.025, 1.588], [3.459, 5.354, 1.627], [8.756, 5.532, 7.548], [8.62, 4.887, 3.587]]}}, "structure_relaxed_by_dft": {"cubic_cell_side_angstrom": 11.042, "positions_angstrom": {"N": [[2.249, 7.51, 3.136], [5.451, 7.841, 4.754], [7.701, 2.513, 2.393], [9.534, 6.623, 1.361], [9.734, 5.11, 9.954], [1.824, 10.17, 9.732], [9.998, 1.308, 5.568], [1.016, 3.502, 7.454], [0.409, 5.471, 3.144], [6.568, 2.016, 10.854], [8.627, 9.596, 9.59], [4.412, 2.677, 9.249], [2.261, 3.36, 2.444], [1.978, 5.141, 5.356], [4.332, 0.24, 10.435], [5.929, 9.122, 10.509], [3.279, 8.955, 0.753], [10.138, 4.14, 5.541], [7.338, 4.798, 0.515], [0.557, 9.365, 1.338], [1.369, 2.374, 4.992], [4.156, 9.389, 8.288], [5.779, 5.196, 9.147], [1.305, 6.848, 0.592], [2.173, 0.787, 0.993], [10.544, 2.594, 3.034], [6.395, 11.018, 8.392], [7.639, 6.961, 10.273], [0.162, 4.356, 0.981], [1.725, 7.873, 7.969], [9.199, 2.625, 0.383], [0.164, 9.752, 6.485], [9.52, 0.263, 1.856], [0.558, 11.005, 3.704]], "O": [[5.577, 8.825, 2.099], [0.706, 7.471, 5.32], [7.614, 2.915, 5.765], [7.193, 8.721, 7.322], [10.166, 7.367, 7.44], [4.75, 5.557, 5.791], [3.349, 0.555, 5.881], [3.319, 4.936, 10.326], [11.014, 0.942, 8.058], [0.175, 2.793, 9.78], [3.474, 4.786, 7.746], [5.188, 6.762, 0.457], [8.145, 8.903, 1.024], [8.757, 10.771, 7.128], [3.846, 3.116, 5.62], [7.347, 6.102, 5.625], [4.365, 2.396, 1.163], [6.85, 10.042, 3.985], [9.792, 8.898, 3.157], [3.636, 1.41, 3.476], [9.308, 2.866, 7.758], [7.661, 7.577, 3.188], [5.947, 5.209, 3.511]], "Si": [[1.413, 6.436, 4.197], [7.513, 3.044, 0.729], [0.439, 8.122, 6.857], [7.766, 10.004, 8.195], [4.286, 4.35, 9.188], [2.843, 10.587, 0.085], [7.602, 8.658, 10.511], [0.162, 5.995, 1.473], [10.71, 10.24, 2.502], [4.898, 8.401, 0.673], [9.208, 2.788, 5.996], [6.305, 8.58, 3.538], [0.776, 3.857, 5.803], [10.894, 2.6, 8.181], [10.324, 0.082, 6.76], [3.443, 4.669, 6.107], [6.305, 5.859, 10.593], [5.924, 6.197, 4.793], [4.893, 1.894, 10.692], [8.681, 5.834, 0.021], [2.943, 1.932, 1.938], [0.099, 1.456, 4.254], [0.671, 3.771, 2.52], [2.557, 9.128, 8.66], [2.964, 1.838, 4.942], [8.876, 8.008, 2.154], [5.228, 10.266, 9.361], [10.286, 3.735, 10.785], [1.811, 8.198, 1.558], [9.304, 1.923, 2.035]], "Sr": [[2.684, 1.279, 8.203], [5.504, 10.262, 6.077], [2.164, 9.576, 4.673], [1.402, 5.477, 9.138], [5.331, 7.18, 7.616], [5.857, 2.874, 3.97], [10.869, 0.459, 10.768], [10.838, 8.299, 10.033], [6.871, 2.412, 8.379], [8.776, 8.544, 5.473], [6.959, 0.022, 1.582], [3.463, 5.35, 1.634], [8.721, 5.534, 7.569], [8.624, 4.899, 3.603]]}}, "run_times": ["melt and quench on the learned potential PET-MAD-S 1.6 (with VASP's single points, to correct its pressure), 6 runs (99 to 101 atoms): 5,174 to 9,501 s each on 4 vCPUs (AMD EPYC).", "r²SCAN+rVV10 relaxation in VASP, 6 runs (99 to 101 atoms): 253 to 1,613 s each on 16 vCPUs (AMD EPYC, Intel Xeon).", "r²SCAN response to a field in VASP, 4 runs (99 to 101 atoms): 626 to 1,836 s each on 16 vCPUs (AMD EPYC, Intel Xeon).", "r²SCAN+rVV10 force constants in VASP, 4 runs (99 to 101 atoms): 489 to 647 s each on 16 vCPUs (AMD EPYC).", "r²SCAN+rVV10 elastic constants in VASP, 6 runs (99 to 101 atoms): 736 to 1,377 s each on 16 vCPUs (AMD EPYC, Intel Xeon).", "HSE06 levels in VASP, 4 runs (99 to 101 atoms): 121 to 207 s each on 16 vCPUs (AMD EPYC, Intel Xeon).", "r²SCAN optical spectrum in VASP, 4 runs (99 to 101 atoms): 504 to 811 s each on 16 vCPUs (AMD EPYC)."]}